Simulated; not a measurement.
{"formula": "LaMg4Ag", "space_group": "P-62m", "property": "optical response and colour of a metal", "method": {"name": "r²SCAN", "program": "dft", "known_error": "In our tests on 21 metals, its reflectance near 633 nm missed the measured one by 4 percentage points in the median, but by 19 to 28 in copper, TiN and AuAl₂, and in an earlier test by 38 in VN."}, "notes": ["The spectrum is that of independent particles, without local fields or spin–orbit coupling. The free electrons' damping isn't calculated, but taken as 0.1 eV. The transitions between bands are smeared by 0.1 eV, and their lifetimes, which would smooth peaks and dips, are left out.", "A reflectance is a flat surface's at normal incidence, and the colour is that of its mirror reflection in daylight. They and ε are means over polarisations. The film is free-standing and has that mean ε, and the sunlight is AM1.5G. The sphere is far smaller than the wavelength, and a value for a range is a mean over photon energy.", "r²SCAN misplaces the f levels of La, so the transitions from or to them are unreliable.", "The lowest plasmon is taken as the first energy at which ε₁ rises through zero with an ε₂ under 2, or under 5 if that zero is sharp. The strongest peak of energy loss can lie far higher. Over 8 eV ε₁ often grazes zero, so the plasmon can be many eV wide, and another zero could have counted. Its energy hasn't been tested against measurement."], "structure": {"cell": {"a": 10.4, "c": 4.693}, "sites": [["La", "3f", 0.4014, 0, 0], ["Mg", "3f", 0.7402, 0, 0], ["Mg", "3g", 0.1669, 0, 0.5], ["Mg", "6k", 0.1792, 0.7009, 0.5], ["Ag", "1a", 0, 0, 0], ["Ag", "2c", "1/3", "2/3", 0]], "relaxed_in": "r²SCAN", "starting_structure": "a guess, made by putting other elements into another crystal's structure, and relaxing or resizing it with learned potentials"}, "values": {"unscreened_plasma_energy_of_free_electrons_eV": 3.2, "least_unscreened_plasma_energy_over_polarisations_eV": 2.35, "polarisation_of_plasmon_and_onset": "along c", "lowest_plasmon_eV": 10.47, "interband_onset_eV": null, "reflectance_percent": {"450 nm": 57, "550 nm": 67, "633 nm": 67, "650 nm": 68}, "permittivity_at_633_nm": {"ε1": -12, "ε2": 17}, "interband_ε2": {"0.5 eV": 69, "0.75 eV": 55, "1 eV": 40, "1.25 eV": 30, "1.5 eV": 27, "2 eV": 16, "3 eV": 7.9, "5 eV": 3.5}, "plasmonic_quality_−ε1/ε2_at_633_nm": 0.71, "colour_CIELAB": {"L*": 85, "a*": -1, "b*": 8, "C*": 8}, "sunlight_absorbed_by_an_opaque_piece_percent": 33, "daylight_through_a_10_nm_film_percent": 30, "width_of_hyperbolic_range_eV": 0.0, "absorption_of_a_small_sphere_in_water_um2_per_um3": {"400 to 700 nm": 23, "700 to 1350 nm": 4.6}, "mean_interband_ε2_from_800_to_2500_nm": 41}, "ground_state": {"method": "r²SCAN", "program": "dft", "energy_above_hull_meV_per_atom": 0, "magnetic_order": "none"}, "notes_on_the_results": {"notes": ["The free electrons' plasma energy is 3.20 eV (2.3 across c and 4.4 along c). The plasmon is given for light polarised along c, where the crystal conducts best. With the transitions between bands, the lowest plasmon lies at 10.47 eV, where that polarisation's ε₁ rises through zero and ε₂, with the free electrons' part, is 0.35.", "For light polarised along c, the ε₂ of the transitions between bands is already over 1 at 0.3 eV, the lowest energy that is looked at, so no onset is given. A clear window, in which it stays under 1 just above the plasmon, is looked for only where the plasmon lies under 5 eV.", "At 633 nm, depending on the polarisation, it reflects 69% across c and 65% along c, a contrast of 4 points.", "The absorption of a small sphere of it in water has no strong, clear peak between 0.5 and 5 eV, but rises to 148 μm² per μm³ by 5 eV. The sphere's plasmon needs ε₁ near −3.5 and a small ε₂."]}, "run_times": {"this_property": ["r²SCAN single point with independent-particle optics (18 atoms, 225 k-points, 266 bands, k·p interpolation between the k-points): 4.7 min on 4 vCPUs (AMD EPYC)."]}}